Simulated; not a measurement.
{"formula": "InTiF5", "space_group": "Immm", "property": "band gap under pressure", "method": {"name": "r²SCAN+U (U = 1.4 eV on Ti), from cells of slightly less and more volume with the shape and atoms relaxed, at 0 K", "program": "dft", "known_error": "In our tests of r²SCAN on nine mostly stiff crystals without moments, the gap's dE/d ln V was on average 1.0 eV from the measured one and its dE/dP 7 meV per GPa, though a soft crystal's error per GPa can be many times that."}, "notes": ["The remaining notes are on the crystal's structure and ground state.", "In our tests on five chlorides and bromides, the gap in r²SCAN with a U was up to 1.5 eV too narrow. We have tested no fluoride, whose gap may be several eV too narrow."], "caution": "Some of these results are doubtful; see the notes after them.", "structure": {"cell": {"a": 3.913, "b": 7.67, "c": 8.95}, "sites": [["In", "2a", 0, 0, 0], ["Ti", "2c", 0.5, 0.5, 0], ["F", "2d", 0.5, 0, 0.5], ["F", "4h", 0, 0.2421, 0.5], ["F", "4i", 0, 0, 0.2949]], "relaxed_in": "r²SCAN+U (U = 1.4 eV on Ti)", "starting_structure": "a calculated one from the Alexandria database"}, "values": {"gap_slope_with_pressure_meV_per_GPa": -321, "gap_slope_with_log_volume_eV": 9.09, "least_direct_gap_slope_with_log_volume_eV": 8.45, "hydrostatic_bulk_modulus_GPa": 28.4}, "ground_state": {"method": "r²SCAN+U", "program": "dft", "energy_above_hull_meV_per_atom": 85, "band_gap_eV": 1.69, "magnetic_order": "none"}, "notes_on_the_results": {"notes": ["With 2% less and more volume (steps of 0.02 in ln V), and the shape and atoms relaxed, the pressure changes by +0.60 and −0.54 GPa, which is a bulk modulus of 28.4 GPa. Each 1% of volume changes a by 0.11%, b by 0.56% and c by 0.33%.", "The r²SCAN+U gap changes by −181 meV when squeezed and by +182 meV when stretched, so dE/d ln V is 9.09 eV and dE/dP is −320.5 meV per GPa.", "The least direct gap changes by −168 meV when squeezed and by +170 meV when stretched, so its dE/d ln V is 8.45 eV and its dE/dP is −297.9 meV per GPa.", "In this method a strain lowers the structure's energy, so it is mechanically unstable, and these results are for it with its symmetry kept.", "The remaining notes are on the crystal's structure and ground state.", "The crystal's relaxation began in space group Imm2 with 7 atoms in the primitive cell, and ended within 0.03 Å of the higher symmetry of space group Immm."]}, "run_times": {"this_property": ["r²SCAN+U relaxation in a fixed cell, 8 runs (7 atoms, 320 k-points): from 8 s (1 step) to 16 s (4 steps) on 16 vCPUs (AMD EPYC), summing to 85 s.", "r²SCAN+U single point with band energies, 3 runs (7 atoms, 320 k-points, bands at 46 k-points): 16 to 18 s each on 4 vCPUs (AMD EPYC), summing to 51 s.", "Together these used 26 vCPU-minutes."]}}